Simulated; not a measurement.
{"material": "amorphous Zn₇₀Mg₃₀ oxide", "family": "amorphous oxide semiconductors", "design": {"base": "Zn", "second": "Mg", "second_percent": 30, "third": null, "third_percent": 0, "fourth": null, "fourth_percent": 0}, "nominal_atomic_percent": {"Mg": 15.0, "O": 50.0, "Zn": 35.0}, "method": "One cell of this glass, which learned potentials quenched from the melt and DFT then relaxed. One cell's values scatter about the glass's. Springs kept the hot anions from pairing. So fast a quench leaves more disorder than a real glass has, and the composition may really crystallise or unmix. VASP then calculated the cells in r²SCAN+rVV10 at one k-point, without spin. A cell counts as relaxed if no force is over 0.15 eV/Å. A learned potential proposes how the ions follow a strain or a field, and directions in which it slides are pinned. That can leave one cell's modulus a fifth too high. The moduli are Voigt's averages, an upper bound. Neighbours are counted within 1.32 times the cation's usual distance to its three nearest anions, and their means are over the cations. The mean bond length averages each kind of bond's median. The formation energy is from the elements' crystals and molecules, whose runs had their own cutoff and k-meshes, with no correction. The electrons' responses are plain r²SCAN's. The spectrum is of independent electrons on a finer mesh, with the empty bands raised by HSE06's shift. Tauc's line is fitted where α is 30,000 to 200,000 per cm, and no gap is given where it ends well below the cells' lowest transitions. The index is at 633 nm, from ε∞ in a finite field, with that spectrum's dispersion.", "check_against_measurements": {"summary": "Against measurements on dense films and bulk glasses of oxides and oxynitrides, this method's mean error, and its root-mean-square error in a change, were: density 1% low and 5% (45 cases); Young's modulus 18% low and 21% (29 cases); index 1% high and 3% (34 cases); dielectric constant κ 3% low and 37% (76 cases); Tauc gap 13% low and 23% (31 cases, and 1 with no value). Over amorphous materials of all sorts, they were 1% high and 2% for 50 bond lengths, and 1% high and 13% for 53 coordination numbers. No formation energy or thermal conductivity was compared.", "properties": {"density": {"bar": "met", "least_change_taken_as_resolved": "12%"}, "Young's modulus": {"bar": "missed, with an error in a change of 21% (23% among films), against a bar of 11% and 64% for predicting no change", "least_change_taken_as_resolved": "26%"}, "refractive index": {"bar": "missed, with an error in a change of 4.1% among films, against a bar of 3.5% and 19% for predicting no change", "least_change_taken_as_resolved": "7%"}, "dielectric constant κ": {"bar": "missed, with an error in a change of 37% (45% among films), against a bar of 15% and 90% for predicting no change", "least_change_taken_as_resolved": "57%"}, "mean bond length": {"bar": "missed, with an error in a change of 2.7% among films, against a bar of 2% and 22% for predicting no change", "least_change_taken_as_resolved": "4%"}, "mean coordination number": {"bar": "missed, with an error in a change of 13% (15% among films), against a bar of 10% and 69% for predicting no change", "least_change_taken_as_resolved": "17%"}}}, "atoms_in_the_cell": {"Mg": 15, "O": 50, "Zn": 35}, "density_g_per_cm3": 4.562, "youngs_modulus_gpa": 93.427, "mean_coordination": 4.1, "mean_bond_length_angstrom": 1.977, "formation_energy_ev_per_atom": -1.888, "bulk_modulus_gpa": 95.604, "shear_modulus_gpa": 34.936, "failures": [], "structure_from_the_learned_potential": {"cubic_cell_side_angstrom": 10.822, "positions_angstrom": {"Mg": [[10.645, 1.823, 5.525], [10.196, 9.38, 0.751], [8.112, 3.617, 2.622], [4.875, 0.404, 4.544], [0.632, 3.466, 10.634], [1.431, 7.077, 0.469], [4.52, 3.762, 3.649], [1.41, 5.61, 8.774], [5.467, 10.383, 9.734], [3.154, 1.982, 9.716], [0.488, 8.744, 8.519], [2.125, 6.717, 3.169], [6.421, 8.474, 7.169], [6.079, 2.701, 9.149], [10.499, 1.749, 2.131]], "O": [[6.266, 1.437, 5.546], [1.82, 0.591, 9.337], [9.696, 3.416, 1.272], [6.644, 6.826, 4.363], [8.52, 1.279, 2.622], [10.193, 2.633, 9.326], [0.888, 8.777, 10.461], [4.123, 8.997, 9.856], [8.552, 4.957, 9.406], [1.384, 2.515, 1.399], [4.825, 1.26, 8.922], [9.328, 0.12, 10.711], [7.054, 2.346, 10.816], [6.755, 10.037, 8.276], [2.1, 8.973, 7.479], [5.898, 7.255, 1.292], [4.008, 0.05, 6.325], [8.875, 8.152, 10.428], [1.518, 1.512, 6.432], [0.061, 2.868, 3.883], [2.785, 7.891, 1.745], [0.369, 5.512, 10.509], [6.976, 6.561, 7.238], [2.854, 4.868, 3.463], [0.254, 10.486, 2.228], [2.945, 6.487, 9.834], [6.546, 10.092, 0.508], [9.881, 6.236, 5.042], [3.743, 1.931, 3.67], [8.672, 8.693, 2.625], [5.511, 4.527, 9.744], [4.881, 4.52, 5.459], [6.095, 4.071, 2.525], [2.798, 10.043, 4.182], [3.926, 2.979, 0.431], [5.949, 10.12, 3.455], [0.015, 6.917, 8.055], [3.393, 10.733, 1.215], [1.835, 5.073, 6.904], [9.448, 0.38, 5.085], [8.478, 5.627, 2.362], [9.972, 10.127, 8.115], [10.298, 3.422, 6.59], [2.148, 7.12, 5.057], [2.103, 3.617, 9.216], [7.846, 8.78, 5.804], [8.038, 3.444, 4.598], [0.407, 6.649, 2.22], [7.121, 3.37, 7.675], [4.586, 7.841, 6.713]], "Zn": [[7.754, 0.752, 0.921], [8.39, 9.803, 9.361], [2.067, 9.698, 2.455], [9.039, 3.579, 7.952], [6.818, 5.285, 8.595], [7.831, 1.418, 4.453], [3.509, 7.878, 8.372], [5.462, 6.319, 5.846], [5.713, 3.626, 0.749], [5.089, 10.072, 1.819], [3.066, 8.787, 5.678], [9.484, 10.319, 3.344], [2.513, 0.98, 4.913], [8.685, 3.282, 10.47], [4.248, 7.629, 0.459], [8.201, 6.788, 5.758], [9.066, 10.001, 6.501], [7.439, 8.291, 0.913], [3.02, 5.304, 5.462], [1.535, 3.64, 2.998], [9.578, 6.554, 9.531], [0.642, 6.592, 6.214], [3.152, 1.77, 1.775], [6.555, 6.005, 2.602], [3.638, 4.672, 10.053], [6.51, 3.422, 5.857], [5.633, 0.634, 7.209], [2.46, 9.914, 10.47], [9.768, 4.276, 4.908], [1.318, 3.241, 7.384], [10.041, 5.355, 1.278], [9.587, 7.037, 3.228], [7.034, 8.698, 3.968], [2.464, 0.084, 7.537], [10.641, 0.776, 9.351]]}}, "structure_relaxed_by_dft": {"cubic_cell_side_angstrom": 10.791, "positions_angstrom": {"Mg": [[10.599, 1.83, 5.518], [10.158, 9.347, 0.763], [8.104, 3.59, 2.624], [4.83, 0.38, 4.513], [0.613, 3.457, 10.601], [1.428, 7.054, 0.467], [4.511, 3.744, 3.645], [1.403, 5.594, 8.751], [5.449, 10.367, 9.698], [3.129, 1.971, 9.707], [0.471, 8.719, 8.499], [2.137, 6.703, 3.159], [6.402, 8.465, 7.145], [6.045, 2.698, 9.124], [10.477, 1.73, 2.116]], "O": [[6.218, 1.435, 5.505], [1.813, 0.582, 9.32], [9.669, 3.393, 1.265], [6.638, 6.799, 4.361], [8.499, 1.285, 2.622], [10.158, 2.632, 9.286], [0.875, 8.745, 10.435], [4.127, 8.967, 9.813], [8.52, 4.933, 9.392], [1.38, 2.493, 1.37], [4.79, 1.264, 8.889], [9.314, 0.128, 10.705], [7.016, 2.323, 10.779], [6.744, 10.031, 8.244], [2.076, 8.935, 7.455], [5.871, 7.229, 1.304], [3.991, 0.029, 6.307], [8.853, 8.131, 10.398], [1.498, 1.502, 6.427], [0.068, 2.846, 3.865], [2.787, 7.874, 1.732], [0.373, 5.491, 10.479], [6.967, 6.562, 7.236], [2.86, 4.856, 3.435], [0.26, 10.457, 2.223], [2.932, 6.474, 9.814], [6.532, 10.05, 0.49], [9.869, 6.241, 5.032], [3.729, 1.929, 3.66], [8.664, 8.675, 2.599], [5.485, 4.521, 9.726], [4.865, 4.504, 5.449], [6.093, 4.04, 2.533], [2.816, 10.039, 4.152], [3.918, 2.978, 0.434], [5.933, 10.087, 3.428], [0.01, 6.895, 8.035], [3.396, 10.702, 1.191], [1.844, 5.068, 6.895], [9.418, 0.38, 5.079], [8.468, 5.6, 2.371], [9.94, 10.104, 8.109], [10.276, 3.439, 6.564], [2.155, 7.111, 5.039], [2.088, 3.601, 9.191], [7.818, 8.761, 5.778], [8.034, 3.431, 4.594], [0.421, 6.629, 2.213], [7.095, 3.349, 7.656], [4.58, 7.823, 6.689]], "Zn": [[7.721, 0.743, 0.937], [8.359, 9.801, 9.353], [2.067, 9.671, 2.438], [9.01, 3.587, 7.918], [6.787, 5.281, 8.58], [7.797, 1.407, 4.446], [3.497, 7.853, 8.335], [5.445, 6.297, 5.838], [5.706, 3.629, 0.751], [5.067, 9.98, 1.794], [3.065, 8.784, 5.657], [9.46, 10.295, 3.345], [2.491, 1.002, 4.903], [8.649, 3.254, 10.441], [4.233, 7.574, 0.427], [8.192, 6.769, 5.754], [9.017, 9.986, 6.504], [7.416, 8.247, 0.896], [3.006, 5.286, 5.436], [1.534, 3.627, 2.964], [9.539, 6.532, 9.505], [0.655, 6.596, 6.203], [3.147, 1.754, 1.771], [6.544, 5.973, 2.606], [3.607, 4.65, 10.037], [6.499, 3.418, 5.835], [5.612, 0.65, 7.175], [2.455, 9.87, 10.439], [9.758, 4.29, 4.877], [1.313, 3.237, 7.368], [10.023, 5.329, 1.28], [9.569, 7.03, 3.217], [7.02, 8.669, 3.942], [2.456, 0.078, 7.525], [10.613, 0.78, 9.33]]}}, "run_times": ["melt and quench on the learned potential PET-MAD-S 1.6 (with VASP's single points, to correct its pressure), 6 runs (100 atoms): 1,767 to 14,906 s each on 16 vCPUs (AMD EPYC, Intel Xeon).", "r²SCAN+rVV10 relaxation in VASP, 6 runs (100 atoms): 552 to 3,963 s each on 16 vCPUs (AMD EPYC, Intel Xeon).", "r²SCAN response to a field in VASP, 4 runs (100 atoms): 1,085 to 3,499 s each on 16 vCPUs (AMD EPYC, Intel Xeon).", "r²SCAN+rVV10 force constants in VASP, 4 runs (100 atoms): 1,050 to 1,430 s each on 16 vCPUs (AMD EPYC, Intel Xeon).", "r²SCAN+rVV10 elastic constants in VASP, 6 runs (100 atoms): 1,614 to 3,218 s each on 16 vCPUs (AMD EPYC, Intel Xeon).", "HSE06 levels in VASP, 4 runs (100 atoms): 308 to 483 s each on 16 vCPUs (AMD EPYC).", "r²SCAN optical spectrum in VASP, 4 runs (100 atoms): 920 to 2,800 s each on 16 vCPUs (AMD EPYC, Intel Xeon)."]}